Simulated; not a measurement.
{"formula": "C12H24MgO2", "space_group": "P-1", "property": "Seebeck coefficient against doping and temperature", "of": {"carriers": "electrons"}, "method": {"name": "Boltzmann equation at a constant relaxation time, on r²SCAN's bands with spin–orbit coupling and without rVV10", "program": "The DFT code and BoltzTraP2 26.3.1", "known_error": "In our only tests with gaps over 1 eV in r²SCAN, on three oxides and TiCoSb, whose gaps reach 2.2 eV, it fell short of all 14 measured coefficients, typically by a third. Our checks add no k-points between the lines that a note describes, so a value can occasionally be off by several times what they show, above all where many bands cross near an edge, as in a supercell."}, "notes": ["Each mass is that of one parabolic band with as many electrons and the same conductivity or Seebeck coefficient.", "The values without an axis are for grains of all orientations side by side. In so low a symmetry the axes are the conductivity's principal ones, which are found anew at each doping and temperature.", "While one sign of carrier conducts, the coefficient depends on how the relaxation time changes with energy, and not on its length. The second set of values has scattering in proportion to the density of states, which in doped crystals missed measurements by more, nearly always falling short, and sometimes had the wrong sign.", "The highest power factor is sought among the dopings of 10¹⁷ to 10²¹ per cm³ that give the coefficient the carriers' own sign, and leave the Fermi level within 0.5 eV of the gap.", "Doping only moves the Fermi level in the static crystal's bands, which is crude at 10²¹ per cm³. Phonon drag and polarons are left out, and whether the crystal can be so doped or so heated isn't calculated.", "The remaining notes are on the crystal's structure and ground state.", "The gap in r²SCAN+rVV10 is typically 20 to 30% too narrow, by our tests."], "caution": "The crystal's structure or ground state is in some doubt; see the notes after the results.", "structure": {"cell": {"a": 7.225, "b": 7.734, "c": 11.6, "alpha": 86.19, "beta": 81.33, "gamma": 70.58}, "sites": [["Mg", "2i", 0.2162, 0.1607, 0.2326], ["H", "2i", 0.052, 0.571, 0.1449], ["H", "2i", -0.076, 0.9592, 0.3618], ["H", "2i", 0.0675, 0.3548, 0.6235], ["H", "2i", 0.0623, 0.9235, 0.0776], ["H", "2i", 0.1451, 0.2264, 0.8133], ["H", "2i", 0.137, 0.6109, 0.569], ["H", "2i", 0.136, 0.7007, 0.9055], ["H", "2i", 0.1895, 0.5609, 0.3261], ["H", "2i", 0.1811, 0.1942, 0.4641], ["H", "2i", 0.1737, 0.3251, 0.0128], ["H", "2i", 0.2825, 0.7506, 0.5903], ["H", "2i", 0.2661, 0.8257, 0.8092], ["H", "2i", 0.1581, 0.8535, 0.4112], ["H", "2i", 0.282, 0.7369, 0.0934], ["H", "2i", 0.3619, 0.2895, 0.4062], ["H", "2i", 0.312, -0.0024, 0.9578], ["H", "2i", 0.3921, 0.4189, 0.8553], ["H", "2i", 0.3497, 0.3541, 0.6696], ["H", "2i", 0.3975, 0.3182, 0.0541], ["H", "2i", 0.3883, 1.029, 0.6233], ["H", "2i", 0.4704, 0.1106, 0.8866], ["H", "2i", 0.5268, 0.4576, 0.6101], ["H", "2i", 0.4303, 0.8762, 0.4336], ["H", "2i", 0.537, 0.5577, 0.7982], ["C", "2i", 0.0118, 0.6999, 0.1906], ["C", "2i", 0.052, 0.6728, 0.3174], ["C", "2i", 0.0703, 0.8555, 0.3423], ["C", "2i", 0.1371, 0.8173, 0.1377], ["C", "2i", 0.2239, 0.6425, 0.6286], ["C", "2i", 0.222, 0.7021, 0.8199], ["C", "2i", 0.3144, 0.1696, 0.3986], ["C", "2i", 0.3005, 0.2341, 0.0534], ["C", "2i", 0.4007, 0.5289, 0.7931], ["C", "2i", 0.3881, 0.479, 0.6686], ["C", "2i", 0.4127, 0.07, 0.9746], ["C", "2i", 0.4736, -0.0013, 0.4383], ["O", "2i", 0.0932, 0.7092, 0.7345], ["O", "2i", 0.1719, 0.9066, 0.235]], "relaxed_in": "r²SCAN+rVV10", "starting_structure": "a measured one from the Crystallography Open Database"}, "values": {"net_doping_per_cm3": [1e+18, 1e+19, 1e+20, 1e+21], "seebeck_coefficient_microvolt_per_K": {"300 K": [-665, -467, -273, -97], "600 K": [-729, -531, -333, -135], "900 K": [-758, -560, -361, -161]}, "seebeck_coefficient_with_scattering_by_density_of_states_microvolt_per_K": {"300 K": [-614, -416, -225, -72], "600 K": [-704, -506, -310, -127], "900 K": [-752, -554, -356, -167]}, "seebeck_coefficient_by_axis_microvolt_per_K": {"best conducting": {"300 K": [-680, -482, -287, -106], "600 K": [-738, -539, -341, -140], "900 K": [-760, -562, -363, -160]}, "second": {"300 K": [-670, -472, -278, -95], "600 K": [-730, -532, -334, -134], "900 K": [-761, -563, -364, -165]}, "third": {"300 K": [-613, -415, -218, -44], "600 K": [-685, -487, -289, -103], "900 K": [-733, -534, -337, -149]}}, "conductivity_over_relaxation_time_1e18_per_ohm_m_s": {"300 K": [0.0084, 0.083, 0.81, 6.9], "600 K": [0.0064, 0.064, 0.63, 5.4], "900 K": [0.0051, 0.051, 0.5, 4.4]}, "conductivity_over_relaxation_time_by_axis_1e18_per_ohm_m_s": {"best conducting": {"300 K": [0.012, 0.12, 1.2, 11], "600 K": [0.01, 0.1, 1.0, 9.1], "900 K": [0.0083, 0.083, 0.82, 7.4]}, "second": {"300 K": [0.0089, 0.089, 0.87, 7.7], "600 K": [0.0069, 0.069, 0.68, 5.9], "900 K": [0.0056, 0.056, 0.55, 4.9]}, "third": {"300 K": [0.0041, 0.041, 0.37, 1.8], "600 K": [0.0021, 0.021, 0.2, 1.3], "900 K": [0.0014, 0.014, 0.14, 1.1]}}, "fermi_level_above_the_conduction_band_bottom_eV": {"300 K": [-0.14, -0.08, -0.02, 0.07], "600 K": [-0.33, -0.22, -0.09, 0.05], "900 K": [-0.55, -0.37, -0.19, 0.01]}, "conductivity_mass_in_electron_masses": {"300 K": [3.4, 3.4, 3.5, 4.1], "600 K": [4.4, 4.4, 4.5, 5.2], "900 K": [5.5, 5.5, 5.6, 6.3]}, "seebeck_mass_in_electron_masses": {"300 K": [3.8, 3.8, 3.8, 3.5], "600 K": [3.1, 3.1, 3.1, 2.6], "900 K": [2.6, 2.6, 2.6, 2.3]}, "highest_power_factor_over_relaxation_time_1e10_W_per_m_K2_s": {"300 K": 8.2, "600 K": 11, "900 K": 12}, "doping_at_that_power_factor_per_cm3": {"300 K": 4e+20, "600 K": 5e+20, "900 K": 7e+20}, "seebeck_coefficient_at_that_power_factor_microvolt_per_K": {"300 K": -162, "600 K": -188, "900 K": -195}, "gap_of_these_bands_eV": 3.82}, "ground_state": {"method": "r²SCAN+rVV10", "program": "dft", "energy_above_hull_meV_per_atom": 224, "magnetic_order": "none"}, "notes_on_the_results": {"notes": ["The bands have a gap of 3.82 eV, against a gap of 3.82 eV without spin–orbit coupling.", "Within 0.3 eV of their bottom, the conduction bands have minima at a point near k = (0.02, −0.17, 0) (2 valleys), at Γ (one valley, 0.06 eV higher) and at the zone-boundary point k = (0, 0.5, 0) (one valley, 0.28 eV higher). Here k is in the reciprocal axes of the conventional cell. Valleys with a barrier of under 15 meV between them count as one. Where two bands cross, the interpolation can make the crossing look like a valley.", "The sums count the calculated bands' states within 1.2 eV of the band edges, with BoltzTraP2's limit on the Fermi function's argument (fd._FD_XMAX) set to 60. For the second set, our script finds the mean squared velocity at each energy in bins of 0.005 meV, on up to eight randomly shifted k-meshes.", "BoltzTraP2 interpolated the bands from 367 k-points that symmetry leaves distinct, and misses further points near the edges by about 1 meV. The crystal's lattice planes lie up to 11.5 Å apart, so each k-point near a band edge was put on a line of 12 across the zone, at right angles to those planes. As a check, the sums were repeated with lines of half as many, and with a Fourier series that is smoother from one line to the next, each time with other random shifts. That changes the given tables of Seebeck coefficients and conductivities by 3% or less, with a coefficient's size taken as at least 86 μV/K and at most 500.", "The remaining notes are on the crystal's structure and ground state.", "The crystal's relaxation moved far from the starting structure.", "Its volume ends 8% smaller than in the measured structure from which it began. The calculation leaves out thermal and zero-point expansion."]}, "run_times": {"this_property": ["r²SCAN single point, 2 runs (78 atoms): 11 s (18 k-points) and 26 s (75 k-points) on 16 vCPUs (AMD EPYC).", "r²SCAN single point with band energies, 3 runs (78 atoms, 18 k-points): from 16 s (bands at 15 k-points) to 27 s (bands at 54 k-points) on 16 vCPUs (AMD EPYC), summing to 63 s.", "r²SCAN+SOC single point with band energies, 2 runs (78 atoms, 18 k-points): 47 s (bands at 38 k-points) and 2.0 min (bands at 99 k-points) on 16 vCPUs (Intel Xeon).", "r²SCAN+SOC single point with band energies, 2 runs (78 atoms, 18 k-points, bands at 138 k-points): 3.0 to 3.7 min each on 16 vCPUs (Intel Xeon).", "BoltzTraP2, band interpolation and Boltzmann transport, 3 runs (78 atoms, 13 bands): from 11 s (184 irreducible k-points) to 16 s (367 irreducible k-points) on 4 vCPUs (Intel Xeon), summing to 40 s.", "BoltzTraP2, band interpolation and search for valleys (78 atoms, 13 bands, 97 irreducible k-points): 1 s on 4 vCPUs (AMD EPYC).", "Together these used 3.0 vCPU-hours."]}}